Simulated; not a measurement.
{"formula": "YCuSnTe3", "space_group": "P2_1/m", "property": "Mössbauer parameters", "of": {"nucleus": "119Sn"}, "method": {"name": "r²SCAN+rVV10", "program": "dft", "known_error": "In our tests its isomer shifts missed 27 measured ones by 0.12 mm/s on average, and its splittings were typically a quarter off, and too large for tin(II)."}, "notes": ["The parameters are for atoms at rest. Velocities are for the γ ray of 23.87 keV. The splitting has the sign of eQVzz, for the excited level's tabulated quadrupole moment Q of −132 mb (Stone, IAEA, INDC(NDS)-0833, 2021).", "The isomer shift is against CaSnO₃ or SnO₂, from the density at the nucleus by a straight line that is fitted to the measured shifts of 27 sites. How well it ranks similar crystals hasn't been tested.", "Spin–orbit coupling is left out, which can move the gradients at and beside Sn and Te. In our tests it moved some heavy elements' by next to nothing, and Bi's in Bi₂Se₃ by over half.", "Where the asymmetry is near 1, the signs and Vzz's axis say little.", "The remaining notes are on the crystal's structure and ground state.", "r²SCAN+rVV10 puts Cu's and Ag's filled d levels too high, so such a compound's gap is typically 0.6 to 1.1 eV too narrow, and can close."], "values": {"sites": {"Sn": {"isomer_shift_mm_per_s": 3.76, "quadrupole_splitting_mm_per_s": 0.4, "Vzz_1e21_V_per_m2": -4.31, "asymmetry": 0.82, "Vzz_axis": "along b"}}}, "structure": {"cell": {"a": 8.991, "b": 4.229, "c": 9.496, "beta": 104.17}, "sites": [["Y", "2e", 0.1744, 0.25, 0.169], ["Cu", "2e", 0.5739, 0.25, 0.5733], ["Sn", "2e", 0.684, 0.25, 0.2384], ["Te", "2e", 0.0722, 0.25, 0.8327], ["Te", "2e", 0.2722, 0.25, 0.4954], ["Te", "2e", 0.5921, 0.25, 0.8628]], "relaxed_in": "r²SCAN+rVV10", "starting_structure": "a calculated one from the Alexandria database"}, "ground_state": {"method": "r²SCAN+rVV10", "program": "dft", "energy_above_hull_meV_per_atom": 63, "magnetic_order": "none"}, "notes_on_the_results": {"notes": ["By Löwdin's projections, Sn's valence shell holds 1.93 s and 1.76 p electrons, of which the p orbital along the axis of Vzz holds 0.61 electrons, and the two across it 0.57 each on average. These counts move charge from anions to cations, so they compare only between sites with like neighbours, and to about 0.03 electron. In our tests an imbalance of under 0.2 electron followed the gradient poorly. In a few test crystals an s electron was worth about +3.6 mm/s of shift, and a p electron −0.4."]}, "run_times": {"this_property": ["r²SCAN+rVV10 single point with electric field gradients (12 atoms, 120 k-points): 13 s on 16 vCPUs (AMD EPYC).", "r²SCAN+rVV10 single point (12 atoms, 120 k-points): 19 s on 16 vCPUs (Intel Xeon).", "Together these used 8.5 vCPU-minutes."]}}